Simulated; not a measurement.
{"formula": "SrMn5P3", "space_group": "Cmcm", "property": "relaxed structure and formation energy", "method": {"name": "r²SCAN", "program": "dft", "known_error": "On magnetic metals in our tests, it missed measured formation enthalpies by 0.08 eV per atom and volumes by 2% on average. Its competing phases and elements may have used any of our builds. Put on one zero, their energies agreed within 0.13 meV per atom in nine of ten, but about one magnetic run in fifty ended in another state."}, "notes": ["A learned potential took the relaxation's first steps, and DFT finished it. No distortion of lower symmetry was looked for, except any that an order of spins or orbitals brings, so the crystal may be unstable against one.", "The hull is built from a list of measured and predicted phases of these elements, in the same method. Most of those were relaxed by a learned potential and then loosely by DFT, which in a few left the potential's cell as it was.", "In our tests the cohesive energies of 22 transition metals missed by 0.4 eV per atom on average, and a compound carries its elements' errors in proportion.", "The states at the Fermi level are averaged over about 0.1 eV.", "A label such as Mn1 counts that element's sites, in the structure's order.", "Our list of phases has no other structure of this formula, so none was compared.", "r²SCAN can give a metal moments that are too large, or that the real one lacks, and can choose the wrong order.", "r²SCAN's large moments on Mn made several metals' volumes over 5% too large in our tests."], "structure": {"cell": {"a": 3.874, "b": 12.595, "c": 11.832}, "sites": [["Sr", "4c", 0, 0.1616, 0.25], ["Mn", "4a", 0, 0, 0], ["Mn", "8f", 0, 0.1949, 0.5594], ["Mn", "8f", 0, 0.4448, 0.1419], ["P", "4c", 0, 0.8815, 0.25], ["P", "8f", 0, 0.3788, 0.5477]], "relaxed_in": "r²SCAN", "before_relaxation": {"source": "a guess, made by putting other elements into another crystal's structure, and relaxing or resizing it with learned potentials", "space_group": "Cmcm", "cell": {"a": 3.733, "b": 12.463, "c": 12.071}, "sites": [["Sr", "4c", 0, 0.1629, 0.25], ["Mn", "4a", 0, 0, 0], ["Mn", "8f", 0, 0.1963, 0.5623], ["Mn", "8f", 0, 0.4455, 0.1406], ["P", "4c", 0, 0.8862, 0.25], ["P", "8f", 0, 0.3823, 0.5476]]}}, "values": {"formation_energy_eV_per_atom": -0.672, "energy_above_hull_meV_per_atom": 66, "cohesive_energy_eV_per_atom": 3.79, "band_gap_eV": 0.0, "states_at_fermi_level_per_eV_per_atom": 0.35, "unenhanced_sommerfeld_coefficient_mJ_per_K2_per_mol_of_atoms": 0.84, "density_g_per_cm3": 5.24, "volume_Å3_per_atom": 16.03, "magnetic_order": "antiferromagnetic", "kind_of_order_is_decided_in_this_method": true, "net_moment_μB_per_formula_unit": 0.0, "dimensions_of_bonding": 3, "is_polar": false, "nearest_neighbours_Å": {"Mn–P": 2.32, "Sr–P": 3.12}, "neighbours": {"Sr": "7 P (4 at 3.12, 2 at 3.38 and 1 at 3.53 Å) and 12 Mn at 3.48 to 3.68 Å", "Mn1": "4 P at 2.53 Å and 6 Mn (2 at 2.55 and 4 at 2.66 Å) [2 more P at 3.31 Å]", "Mn2": "4 P (1 at 2.32, 1 at 2.45 and 2 at 2.49 Å) and 5 Mn (1 at 2.55, 2 at 2.77 and 2 at 2.79 Å) [MnP₄ tetrahedron, angles 102 to 117°]", "Mn3": "4 P (1 at 2.39, 2 at 2.45 and 1 at 2.49 Å) and 5 Mn (1 at 2.56, 2 at 2.66 and 2 at 2.79 Å)", "P1": "6 Mn at 2.45 Å and 3 Sr (2 at 3.38 and 1 at 3.53 Å)", "P2": "7 Mn at 2.32 to 2.53 Å and 2 Sr at 3.12 Å"}, "shortest_distances_of_other_pairs_Å": {"Sr–Sr": 3.87}, "lowest_mixture_of_other_formulas": [{"formula": "SrMn2P2", "space_group": "I4/mmm", "share_of_atoms": 0.556, "formation_energy_eV_per_atom": -0.997, "structure_is_by_analogy": true}, {"formula": "Mn2P", "space_group": "Pnma", "share_of_atoms": 0.333, "formation_energy_eV_per_atom": -0.553, "structure_is_by_analogy": true}, {"formula": "Mn", "share_of_atoms": 0.111}], "energy_above_that_mixture_meV_per_atom": 66}, "notes_on_the_results": {"notes": ["Through its 7 P, Sr shares faces with 2 Sr, edges with 14 Mn, and corners with 4 Sr and 18 Mn. Through its 4 P, Mn1 shares edges with 2 Sr and 8 Mn, and corners with 4 Sr and 8 Mn (Mn–P–Mn 128 to 135°). Through its 4 P, Mn2 shares edges with 3 Sr and 5 Mn, and corners with 3 Sr and 13 Mn (Mn–P–Mn 102 to 150°). Through its 4 P, Mn3 shares edges with 3 Sr and 6 Mn, and corners with 4 Sr and 10 Mn (Mn–P–Mn 104 to 150°).", "The formation energy is relative to fcc Sr (ferromagnetic in r²SCAN, unlike the real metal; the moments lower that metal by about 8 meV per Sr atom), antiferromagnetic δ-Mn (lower in r²SCAN than its usual form) and black P (measured enthalpies usually start from red P or else from white P, which lies higher).", "The Mn₂P in the mixture lies 18 meV per atom below a measured form, which is in space group P-62m (COD 1539073).", "The relaxed crystal is itself among the listed phases, one built by analogy with a form of SrNi₅P₃."]}, "run_times": {"relaxation_and_ground_state": ["The learned potential PET-OMat, first guess at the structure, which DFT may not use (18 atoms): 9 s on 4 vCPUs (Intel Xeon).", "r²SCAN single point, 3 runs (18 atoms): from 27 s (48 k-points, spin-polarised) to 33 s (40 k-points, spin-polarised) on 4 vCPUs (Intel Xeon), summing to 87 s.", "r²SCAN single point, 99 runs (spin-polarised): from 8 s (18 atoms, 180 k-points, light settings) to 70 s (18 atoms, 192 k-points, light settings) on 16 vCPUs, summing to 49 min.", "r²SCAN relaxation, 14 runs (spin-polarised): from 15 s (36 atoms, 84 k-points, 2 steps) to 2.0 min (18 atoms, 180 k-points, 8 steps) on 16 vCPUs, summing to 12 min.", "r²SCAN single point with band energies (36 atoms, 162 k-points, bands at 87 k-points, spin-polarised): 70 s on 16 vCPUs (AMD EPYC).", "Together these used 17 vCPU-hours."]}}